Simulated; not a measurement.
{"formula": "LiLa2ScS5", "space_group": "Cmc2_1", "property": "electric field gradients and quadrupole couplings", "method": {"name": "r²SCAN", "program": "dft", "known_error": "In our tests on 74 crystals, 83 quadrupole couplings of various elements lay typically 10% from the measured ones, and within 25% four times in five, though small ones can be far off."}, "notes": ["The gradients are for atoms at rest. Vzz is the tensor's principal value of largest size. A coupling is the size of eQVzz/h, for the isotope's tabulated quadrupole moment Q (Stone, IAEA, INDC(NDS)-0833, 2021). A site's number counts its element's sites in the structure's order.", "The remaining notes are on the crystal's structure and ground state.", "The gap in r²SCAN is typically 20 to 30% too narrow, by our tests."], "caution": "Some of these results are doubtful; see the notes after them.", "structure": {"cell": {"a": 3.986, "b": 16.471, "c": 11.794}, "sites": [["Li", "4a", 0, 0.0458, 0], ["La", "4a", 0, 0.3711, 0.1614], ["La", "4a", 0, 0.393, 0.7793], ["Sc", "4a", 0, 0.3006, 0.4551], ["S", "4a", 0, 0.0028, 0.6855], ["S", "4a", 0, 0.1427, 0.4644], ["S", "4a", 0, 0.1905, 0.1021], ["S", "4a", 0, 0.2157, 0.8067], ["S", "4a", 0, 0.4458, 0.4031]], "relaxed_in": "r²SCAN", "starting_structure": "a calculated one from the Alexandria database"}, "values": {"sites": {"Li": {"Vzz_1e21_V_per_m2": 0.195, "asymmetry": 0.1, "isotope": "7Li", "quadrupole_coupling_size_MHz": 0.189, "highest_NQR_line_MHz": 0.094}, "La1": {"Vzz_1e21_V_per_m2": 5.64, "asymmetry": 0.18, "isotope": "139La", "quadrupole_coupling_size_MHz": 28.1, "highest_NQR_line_MHz": 6.0}, "La2": {"Vzz_1e21_V_per_m2": -9.52, "asymmetry": 0.59, "isotope": "139La", "quadrupole_coupling_size_MHz": 47.4, "highest_NQR_line_MHz": 9.79}, "Sc": {"Vzz_1e21_V_per_m2": -3.15, "asymmetry": 0.44, "Vzz_axis": "towards a neighbouring S", "isotope": "45Sc", "quadrupole_coupling_size_MHz": 16.8, "highest_NQR_line_MHz": 3.52}, "S1": {"Vzz_1e21_V_per_m2": -3.45, "asymmetry": 0.18, "isotope": "33S", "quadrupole_coupling_size_MHz": 5.79, "highest_NQR_line_MHz": 2.91}, "S2": {"Vzz_1e21_V_per_m2": -2.14, "asymmetry": 0.96, "isotope": "33S", "quadrupole_coupling_size_MHz": 3.59, "highest_NQR_line_MHz": 2.05}, "S3": {"Vzz_1e21_V_per_m2": -2.17, "asymmetry": 0.75, "isotope": "33S", "quadrupole_coupling_size_MHz": 3.64, "highest_NQR_line_MHz": 1.98}, "S4": {"Vzz_1e21_V_per_m2": -3.52, "asymmetry": 0.71, "isotope": "33S", "quadrupole_coupling_size_MHz": 5.91, "highest_NQR_line_MHz": 3.19}, "S5": {"Vzz_1e21_V_per_m2": -4.57, "asymmetry": 0.29, "isotope": "33S", "quadrupole_coupling_size_MHz": 7.66, "highest_NQR_line_MHz": 3.89}}}, "ground_state": {"method": "r²SCAN", "program": "dft", "energy_above_hull_meV_per_atom": 43, "magnetic_order": "none"}, "notes_on_the_results": {"notes": ["Where the asymmetry is near 1, Vzz's sign and axis say little."]}, "run_times": {"this_property": ["r²SCAN single point with electric field gradients (18 atoms, 120 k-points): 44 s on 4 vCPUs (Intel Xeon)."]}}